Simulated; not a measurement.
{"material": "amorphous As₃₁Ge₂₄Se₃₇Te₈", "nominal_atomic_percent": {"As": 31.0, "Ge": 24.0, "Se": 37.0, "Te": 8.0}, "how_its_cells_were_made": "A learned potential (a NEP) cooled 6 melts of about 100 atoms (starting temperature 1200 K) at 0.7 K/ps, under 0.3 GPa, and another, PET-MAD, annealed them. VASP, in r²SCAN+rVV10 without spin, then relaxed each glass's atoms and volume at 0 K. The melts were cooled under a load, which was chosen to bring six trial glasses near their measured densities. So fast a quench leaves more disorder than a real glass has, and the composition may really crystallise or unmix.", "cells": 6, "density": {"method": "The volume that VASP's r²SCAN+rVV10 gave after the learned potential's quench.", "known_error": "It was about 4% under the measured density in 32 chalcogenide glasses and films.", "g_per_cm3": 4.66}, "thermal_conductivity": {"method": "Calculated by the harmonic theory of Allen and Feldman, in r²SCAN+rVV10 without spin, by our plane-wave PAW DFT code. That relaxed each cell's atoms again at its volume, to 0.003 eV/Å, and found its force constants by perturbation theory, at 300 eV and Γ. They were interpolated to 4×4×4 wavevectors, with the long-ranged forces of the Born charges. A mode's diffusivity sums its couplings to the others by the heat flux, and we gave that sum's delta function a Gaussian's standard deviation of 0.4 to 0.43 meV, which is four spacings of the lower half of the modes. The modes have Bose–Einstein statistics, and the structure is frozen at every temperature. Anharmonicity, the long free paths of sound waves, any electrons' heat and a film's interfaces are left out.", "known_error": "It usually reads low, and it failed its check on changes. For about 35 chalcogenide glasses and films at room temperature, it gave a median of about 0.75 of the measured value, and 0.6 to 1.15 for eight in ten. Most bulk selenides read about 0.7, as did Ge₂Sb₂Te₅, the best-measured film, while one laboratory's films and two Te-rich glasses mostly read high. It followed the changes among bulk Ge–Ga–Se glasses, but among like tellurides it did worse than assuming none. Other temperatures are unchecked, and many such glasses soften or crystallise below 600 K.", "numerical_tests": "In tests on about ten chalcogenide cells, another k-point moved the value at 300 K by up to 4%, and the recommended 500 eV by about 1% at most. Leaving out the Born charges' forces lowered it by 2 to 6%. VASP's force constants, with our own sum, gave 7% more in one cell. Twice the atoms moved GeSe₂'s by −1 ± 3%.", "at_300_k_w_per_m_k": 0.15, "its_standard_error_over_the_cells": 0.003, "by_cell_at_300_k_w_per_m_k": {"1": 0.154, "2": 0.151, "3": 0.154, "4": 0.152, "5": 0.153, "6": 0.133}, "thermal_diffusivity_at_300_k_mm2_per_s": 0.109, "by_temperature_w_per_m_k": {"100 K": 0.134, "150 K": 0.143, "200 K": 0.147, "250 K": 0.148, "300 K": 0.15, "400 K": 0.151, "500 K": 0.151, "600 K": 0.151}}, "minimum_thermal_conductivity": {"method": "Cahill and Pohl's formula, for comparison, with the speeds of sound from Voigt's averages of VASP's r²SCAN+rVV10 elastic constants. For those a learned potential proposed how the ions follow a strain.", "known_error": "It reads high. For about 35 chalcogenides, the value at 300 K was a median 1.3 times the measured one, and 1.1 to 2.1 for eight in ten. Such cells' Young's moduli average about 14% under the measured ones, so the speeds are probably a little low.", "longitudinal_and_transverse_speeds_km_per_s": [2.45, 1.36], "at_300_k_w_per_m_k": 0.3, "at_high_temperature_w_per_m_k": 0.31}, "thermodynamics": {"method": "Our harmonic sums over the same r²SCAN+rVV10 modes of our DFT code, at constant volume.", "known_error": "They weren't checked against measurements. They leave out anharmonicity, expansion, the glass transition and the configurational entropy.", "heat_capacity_j_per_g_k": {"100 K": 0.213, "150 K": 0.256, "200 K": 0.277, "250 K": 0.289, "300 K": 0.295, "400 K": 0.302, "500 K": 0.305, "600 K": 0.307}, "vibrational_entropy_at_300_k_j_per_k_and_mole_of_atoms": 39.9, "zero_point_energy_mev_per_atom": 27.4}, "vibrations": {"method": "Our sums over the same harmonic r²SCAN+rVV10 modes and Allen–Feldman diffusivities of our DFT code, with the cells pooled. A participation ratio is 1 where all atoms share a mode's energy equally.", "known_error": "They weren't checked against measurements. In four cells of various glasses, VASP's wavenumbers agreed within about 5 cm⁻¹ (root mean square). So small a cell describes the lowest band poorly, and overstates a localised mode's participation ratio.", "columns": ["per cent of the modes", "their mean diffusivity in mm²/s", "per cent of the conductivity at 300 K", "their mean participation ratio at Γ", "per cent of the infrared intensity at Γ, by the Born charges of every cell"], "by_wavenumber_per_cm": {"0 to 20": [1.8, 0.531, 9.3, 0.31, 0.2], "20 to 40": [7.4, 0.304, 21.7, 0.42, 1.2], "40 to 60": [10.0, 0.217, 20.9, 0.44, 2.3], "60 to 80": [10.8, 0.164, 17.0, 0.45, 3.2], "80 to 100": [9.9, 0.128, 12.1, 0.43, 4.0], "100 to 120": [8.2, 0.09, 7.0, 0.38, 4.2], "120 to 140": [5.5, 0.055, 2.9, 0.28, 2.9], "140 to 160": [2.6, 0.017, 0.4, 0.12, 3.2], "160 to 180": [3.7, 0.017, 0.6, 0.11, 5.7], "180 to 200": [5.3, 0.018, 0.9, 0.13, 6.8], "200 to 220": [6.4, 0.019, 1.1, 0.12, 11.0], "220 to 240": [8.0, 0.025, 1.8, 0.16, 16.2], "240 to 260": [8.4, 0.032, 2.3, 0.18, 16.9], "260 to 280": [6.5, 0.025, 1.4, 0.14, 11.0], "280 to 300": [4.0, 0.015, 0.5, 0.08, 7.3], "300 to 320": [1.4, 0.006, 0.1, 0.05, 3.5], "320 to 340": [0.1, 0.001, 0.0, 0.03, 0.3]}}, "dielectric_response": {"method": "Perturbation theory in r²SCAN+rVV10 by our DFT code, on one shifted k-point, with the ions' part from the harmonic modes at Γ. One soft mode can dominate that part in a cell, so these are medians over every cell.", "known_error": "These weren't checked against measurements, and defect levels in a quenched cell's gap can inflate them. In 99 chalcogenide cells the electronic constant was a median 6% above that of a method in VASP, and the static one 9%. In every cell, the program warned that the k-points may be too few for this response.", "electronic_dielectric_constant": 10.4, "static_dielectric_constant": 15.4, "mean_born_charges_e": {"As": 0.43, "Ge": 2.11, "Se": -1.49, "Te": -0.82}}, "run_times": ["r²SCAN+rVV10 relaxation, perturbation theory with a field and Allen–Feldman sums in our DFT code, 6 runs (97 to 103 atoms): 934 to 1,231 s each on 16 vCPUs (AMD EPYC)."]}